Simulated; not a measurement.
{"formula": "Li4AgCrCl8", "space_group": "Cmmm", "property": "Bader charges", "method": {"name": "r²SCAN+U (U = 1 eV on Cr), with Bader's analysis of the density", "program": "our DFT code", "known_error": "In our tests on over 100 crystals, our DFT code's and VASP's mean charges of an element differed by 0.01 e in the median, and by about 0.3 e at most, in perchlorates, where our DFT code's match a calculation with all the electrons."}, "notes": ["Sites are numbered by element in the order of the structure's list, and are given only where an element's atoms differ by 0.05 e or more.", "A Bader charge is not an oxidation state: in a salt it's usually smaller, and in an alloy it also counts how the atoms share the space.", "Our own script averages the atoms' charges, and gives any maximum of the density on a bond between two like atoms of a non-metal or metalloid to those atoms.", "The remaining notes are on the crystal's structure and ground state.", "In our tests on five chlorides and bromides, the gap in r²SCAN with a U was up to 1.5 eV too narrow.", "r²SCAN+U can choose the wrong magnetic order, or give one to a crystal that really has none."], "caution": "The crystal's structure or ground state is in some doubt; see the notes after the results.", "structure": {"cell": {"a": 7.227, "b": 10.198, "c": 7.522}, "sites": [["Li", "8m", 0.25, 0.25, 0.2329], ["Ag", "2a", 0, 0, 0], ["Cr", "2d", 0, 0, 0.5], ["Cl", "4i", 0, 0.2655, 0], ["Cl", "4j", 0, 0.2317, 0.5], ["Cl", "8o", 0.2361, 0, 0.2823]], "relaxed_in": "r²SCAN+U (U = 1 eV on Cr)", "starting_structure": "a calculated one, made by putting other elements into a structure from the Materials Project or the Crystallography Open Database and relaxing it with the learned potential PET-OMat"}, "values": {"mean_charges_e": {"Li": 0.92, "Ag": 0.59, "Cr": 1.66, "Cl": -0.74}, "charges_of_unlike_sites_e": {"Cl1": -0.84, "Cl2": -0.75, "Cl3": -0.69}, "mean_basin_volumes_Å3": {"Li": 3.8, "Ag": 18.8, "Cr": 9.1, "Cl": 29.2}}, "ground_state": {"method": "r²SCAN+U", "program": "our DFT code", "energy_above_hull_meV_per_atom": 15, "magnetic_order": "ferromagnetic", "kind_of_order_is_decided_in_this_method": false}, "notes_on_the_results": {"notes": ["The remaining notes are on the crystal's structure and ground state.", "The magnetic order is undecided, since the lowest states are too close to rank with confidence."]}, "run_times": {"this_property": ["Our DFT code, r²SCAN+U single point with Bader charges (14 atoms, 144 k-points, spin-polarised): 17 s on 16 vCPUs (Intel Xeon)."]}}